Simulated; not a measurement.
{"formula": "Bi2I4O13", "space_group": "P2_12_12_1", "property": "relaxed structure and ground state", "method": {"name": "rVV10", "program": "VASP 6.6.1", "in_general": "The crystal is relaxed with density functional theory in VASP, a plane-wave PAW code, using rVV10, a nonlocal van der Waals functional, with spin. DFT starts from a learned potential's guess (PET-MAD or PET-OMat) where that lies near the starting structure, and from the starting structure too where the guess goes far. A few collinear magnetic orders are tried wherever a moment survives, and the relaxation keeps the starting symmetry unless such an order lowers it. All this is at 0 K, for perfectly ordered crystals, without zero-point energy, spin–orbit coupling or a Hubbard U. VASP gives the energies, forces and stresses, and our own optimiser moves the atoms and the cell, with the stress corrected for the finite cutoff.", "caveats": ["Spin–orbit coupling, which is left out, may narrow this gap. In our tests on 266 insulators with bismuth, pooled over methods from PBE and r²SCAN to hybrids and G₀W₀, it took 0.45 eV off the gap in the median, and up to 1.7."]}, "values": {"volume_Å3_per_atom": 16.06, "density_g_per_cm3": 6.17, "formation_energy_eV_per_atom": -0.727, "band_gap_eV": 2.74, "least_direct_gap_eV": 2.74, "magnetic_order": "none"}, "structure": {"cell": {"a": 5.726, "b": 12.484, "c": 17.07}, "sites": [["Bi", "4a", 0.2194, 0.1537, 0.1758], ["Bi", "4a", 0.2382, 0.5113, 0.2008], ["I", "4a", 0.0618, 0.1406, 0.9703], ["I", "4a", 0.1247, 0.547, 0.9285], ["I", "4a", 0.1924, 0.8287, 0.236], ["I", "4a", 0.2395, 0.832, 0.9129], ["O", "4a", 0.0212, 0.0678, 0.4003], ["O", "4a", 0.0414, 0.505, 0.5581], ["O", "4a", 0.0459, 0.6295, 0.4246], ["O", "4a", 0.064, 0.1668, 0.5558], ["O", "4a", 0.0734, 0.5359, 0.8207], ["O", "4a", 0.086, 0.9396, 0.549], ["O", "4a", 0.0826, 0.3317, 0.201], ["O", "4a", 0.0888, 0.8436, 0.8155], ["O", "4a", 0.0895, 0.2914, 0.393], ["O", "4a", 0.0945, 0.9844, 0.2236], ["O", "4a", 0.0915, 0.1538, 0.8154], ["O", "4a", 0.1376, 0.6673, 0.2623], ["O", "4a", 0.2005, 0.7171, 0.5587]], "relaxed_in": "rVV10", "starting_structure": "a measured one from the Crystallography Open Database", "before_relaxation": {"space_group": "P2_12_12_1", "cell": {"a": 5.683, "b": 12.394, "c": 16.849}, "sites": [["Bi", "4a", 0.216, 0.1559, 0.175], ["Bi", "4a", 0.2277, 0.5123, 0.2027], ["I", "4a", 0.0604, 0.1405, 0.97], ["I", "4a", 0.1202, 0.547, 0.9276], ["I", "4a", 0.1887, 0.8279, 0.2353], ["I", "4a", 0.236, 0.8325, 0.9115], ["O", "4a", 0.0286, 0.0683, 0.3987], ["O", "4a", 0.0369, 0.5066, 0.5579], ["O", "4a", 0.0416, 0.632, 0.4238], ["O", "4a", 0.0634, 0.1642, 0.5576], ["O", "4a", 0.0818, 0.537, 0.8196], ["O", "4a", 0.0861, 0.9418, 0.5498], ["O", "4a", 0.0867, 0.3312, 0.2025], ["O", "4a", 0.0867, 0.8439, 0.8164], ["O", "4a", 0.0963, 0.2881, 0.3918], ["O", "4a", 0.0968, 0.9816, 0.2249], ["O", "4a", 0.1012, 0.1552, 0.8149], ["O", "4a", 0.1296, 0.6646, 0.2623], ["O", "4a", 0.1964, 0.7158, 0.5593]]}}, "measured": ["Measured at 163 K: a = 5.683 Å, b = 12.394 Å and c = 16.849 Å (Cao et al., Inorganic Chemistry, 2011; COD 4327180). The relaxed volume is 2.8% larger. In the measured cell, the relaxed fractional coordinates put every atom within 0.07 Å of its measured place."], "notes_on_the_results": {"notes": ["Relaxed Bi₂I₄O₁₃: space group P2_12_12_1, 76 atoms in the primitive cell, 16.06 Å³ per atom, 6.17 g/cm³", "Neighbours: Bi1 has 7 O at 2.31 to 2.70 Å [1 more O at 3.12 Å]. Bi2 has 8 O (5 at 2.29 to 2.41 and 3 at 2.72 to 2.90 Å). I1, I2 and I4 have 3 O at 1.84 to 1.90 Å [IO₃ trigonal pyramid]. I3 has 4 O at 1.85 to 2.09 Å. O1, O3 and O5 have 1 I at 1.87 to 1.90 Å and 1 Bi at 2.31 to 2.39 Å (I–O–Bi 118 to 142°). O2, O6, O11 and O13 have 1 I at 1.84 to 1.86 Å and 1 Bi at 2.61 to 2.90 Å (I–O–Bi 115 to 132°). O4 and O9 have 1 I at 1.86 Å. O7, O10 and O12 have 1 I at 1.91 to 2.09 Å and 2 Bi at 2.29 to 2.41 Å. O8 has 1 I at 1.88 Å and 2 Bi at 2.63 and 2.72 Å. The shortest Bi–Bi distance is 3.80 Å.", "Formation energy: −0.727 eV per atom, from rhombohedral Bi (space group R-3m), solid I₂ (space group Cmce) and O₂ molecules.", "Magnetism: no moments survive from a start with parallel spins.", "Band gap (rVV10): 2.74 eV, direct, at Γ. Spin–orbit coupling, which is left out, may narrow this gap. In our tests on 266 insulators with bismuth, pooled over methods from PBE and r²SCAN to hybrids and G₀W₀, it took 0.45 eV off the gap in the median, and up to 1.7."]}, "run_times": {"this_calculation": ["The learned potential PET-MAD, first guess at the structure, which DFT may not use (76 atoms): 23 s on 4 vCPUs (AMD EPYC).", "VASP, rVV10 single point (76 atoms, 6 k-points, spin-polarised, light settings): 15 min on 32 vCPUs (AMD EPYC).", "The learned potential PET-OMat, finite-difference Hessian to precondition DFT's relaxation, 2 runs (76 atoms): 40 to 47 s each on 4 vCPUs (AMD EPYC).", "VASP, rVV10 relaxation, 2 runs (76 atoms): 43 min (6 k-points, 6 steps) and 55 min (20 k-points, 3 steps) on 32 vCPUs.", "VASP, rVV10 single point with band energies (76 atoms, 8 k-points, bands at 36 k-points): 77 min on 32 vCPUs (AMD EPYC).", "Together these used 102 vCPU-hours."]}}